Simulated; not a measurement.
{"formula": "BiIn3S4", "space_group": "Cc", "property": "point defect", "of": {"defect": "interstitial H"}, "method": {"name": "r²SCAN+rVV10 supercell at one k-point, searched from several starting structures in PBEsol, corrected for its size, and set against HSE06's band edges", "program": "VASP 6.6.1, with our DFT code for the band edges and the permittivity, and pydefect 0.10.1 for the correction", "known_error": "Hydrogen's levels were 0.07 eV from measured ones on average in eight semiconductors; formation energies were 0.5 eV off for Schottky and Frenkel pairs, nearly all in halides, and a like calculation of neutral oxygen vacancies was 0.8 eV off."}, "notes": ["Charges from +1 to −1 were calculated, in a supercell of 48 atoms whose images lie 10.4 Å apart. There, at one mean-value k-point, away from Γ, VASP relaxed twelve defect structures with PBEsol, and then, with r²SCAN+rVV10, the best at each charge that the defect held. A relaxation stops, often at its first step in the second functional, once it is predicted to gain under 4 meV more in the first or 8 meV in the second, and that gain is counted. One that runs out of steps may have up to 50 meV left. The size correction (after Kumagai and Oba) uses a static permittivity of 15 to 21 by axis.", "H₂ is taken as no richer than at 1000 K and 1 bar, and all else is at 0 K. Steam and hydrogen's other gaseous compounds are counted only as solids at 0 K, so in a crystal that hydrogen reduces easily the true formation energy is higher.", "Only its likeliest places were calculated, so a lower one may have been missed. Only the nearest neighbours are listed, so longer bonds may be left out.", "The remaining notes are on the crystal's structure and ground state.", "With spin–orbit coupling a gap in r²SCAN+rVV10 is usually too narrow, so it needn't be nearer the real one than the gap without."], "caution": "The crystal's structure or ground state is in some doubt; see the notes after the results.", "structure": {"cell": {"a": 13.401, "b": 7.148, "c": 8.696, "beta": 102.54}, "sites": [["Bi", "4a", 0, 0.0901, 0], ["In", "4a", 0.0297, 0.3911, 0.7802], ["In", "4a", 0.278, 0.0822, 0.6333], ["In", "4a", 0.3022, 0.3843, 0.287], ["S", "4a", 0.1734, 0.3974, 0.6315], ["S", "4a", 0.1995, 0.0974, 0.3321], ["S", "4a", 0.3701, 0.2204, 0.0705], ["S", "4a", 0.453, 0.2276, 0.7365]], "relaxed_in": "r²SCAN+rVV10", "starting_structure": "a calculated one from the Alexandria database"}, "values": {"host_band_gap_eV": 1.2, "stable_charges": [1, 0], "transition_levels": [{"charges": "+1/0", "above_valence_band_eV": 1.19, "below_conduction_band_eV": 0.01, "kind": "shallow donor"}], "formation_energy_with_fermi_level_at_valence_band_top_eV": {"+1": 0.0, "0": 1.19, "-1": 2.91}, "formation_energy_with_fermi_level_in_mid_gap_eV": 0.6, "growth_for_these_energies": {"favours_the_defect": "most", "chemical_potentials_from_elements_at_0_K_eV": {"H": -0.71}, "in_equilibrium_with": ["H₂ gas at 1000 K and 1 bar"]}}, "ground_state": {"method": "r²SCAN+rVV10", "program": "our DFT code", "energy_above_hull_meV_per_atom": 118, "magnetic_order": "none"}, "notes_on_the_results": {"notes": ["Aligned by the mean electrostatic potential, HSE06's valence-band top lies 0.22 eV below r²SCAN+rVV10's, and its conduction-band bottom 0.09 eV above r²SCAN+rVV10's, whose gap is 0.89 eV with the supercell's settings. These values leave out spin–orbit coupling, which narrows the ground state's gap by 0.13 eV. Unless it is said below, a deep level stays put while those edges move, so its depth changes by that edge's shift.", "The level (+1/0) is shallow: no deeper state of its electron was found by a search that began in PBEsol, and a hydrogen-like model with a calculated band mass of 0.25 free-electron masses binds it by roughly 0.011 eV. No negative state was found to be stable in the gap (though the crossing (+1/−1) lies only 0.25 eV inside the conduction band).", "At a charge of +1, it has 1 S at 1.35 Å.", "At a charge of −1 it or the atoms near it can rearrange, but the best such structure that was found misses being stable by 0.52 eV where it comes nearest: it has 2 Bi at 1.97 to 2.21 Å.", "The remaining notes are on the crystal's structure and ground state.", "Spin–orbit coupling narrows the gap in r²SCAN+rVV10 little, if at all. In our tests on such compounds of Pb, Bi or Po, that gap was typically 20 to 30% narrower than HSE06's, which may itself be too wide."]}, "run_times": {"this_property": ["Our DFT code, r²SCAN single point, 2 runs (16 atoms): 21 s (30 k-points) and 37 s (120 k-points) on 4 vCPUs (Intel Xeon).", "Our DFT code, r²SCAN single point with band energies, 3 runs (16 atoms): from 15 s (48 k-points, bands at 4 k-points) to 47 s (72 k-points, bands at 22 k-points) on 4 vCPUs, summing to 1.8 min.", "Our DFT code, HSE06 single point with band energies (16 atoms, 36 k-points, bands at 1 k-point): 1.9 min on 16 vCPUs (AMD EPYC).", "Our DFT code, r²SCAN DFPT Γ-point phonons, permittivity and Born charges with their ground state (16 atoms, 72 k-points, 180-point k-mesh for the density and further k-points of its own for the field's response): 5.4 min on 16 vCPUs (Intel Xeon).", "pydefect, finite-size charge corrections, 12 runs: 2 to 3 s each on 4 vCPUs, summing to 27 s.", "Its runs, timed or not, include those on the perfect crystal, and any on an element, but not those behind its hull of competing phases."]}}